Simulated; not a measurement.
{"formula": "WMo2", "space_group": "C2/m", "property": "Bader charges", "method": {"name": "r²SCAN, with Bader's analysis of the density", "program": "our DFT code", "known_error": "In our tests on over 100 crystals, our DFT code's and VASP's mean charges of an element differed by 0.01 e in the median, and by about 0.3 e at most, in perchlorates, where our DFT code's match a calculation with all the electrons."}, "notes": ["A Bader charge is not an oxidation state: in a salt it's usually smaller, and in an alloy it also counts how the atoms share the space.", "Our own script averages the atoms' charges, and gives any maximum of the density on a bond between two like atoms of a non-metal or metalloid to those atoms.", "Electrons between the atoms, as in an electride, count as an atom's unless the density has a maximum there.", "The values leave out spin–orbit coupling."], "structure": {"cell": {"a": 9.983, "b": 3.156, "c": 6.314, "beta": 108.43}, "sites": [["W", "4i", 0.1663, 0, 0.0835], ["Mo", "4i", 0.167, 0, 0.5833], ["Mo", "4i", 0.4994, 0, 0.2501]], "relaxed_in": "r²SCAN", "starting_structure": "a calculated one from the Alexandria database"}, "values": {"mean_charges_e": {"W": -0.1, "Mo": 0.05}, "mean_basin_volumes_Å3": {"W": 16.5, "Mo": 15.3}}, "ground_state": {"method": "r²SCAN", "program": "our DFT code", "energy_above_hull_meV_per_atom": 9, "magnetic_order": "none"}, "run_times": {"this_property": ["Our DFT code, r²SCAN single point with Bader charges (6 atoms, 972 k-points): 75 s on 4 vCPUs (Intel Xeon)."]}}